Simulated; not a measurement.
{"formula": "SrAg4Si2", "space_group": "Cmmm", "property": "relaxed structure and formation energy", "method": {"name": "r²SCAN", "program": "dft", "known_error": "On alloys and other crystals with few anions or none in our tests, it missed measured formation enthalpies by 0.05 eV per atom and volumes by 1.5% on average. Its competing phases and elements may have used any of our builds. Put on one zero, their energies agreed within 0.13 meV per atom in nine of ten, but about one magnetic run in fifty ended in another state."}, "notes": ["A learned potential took the relaxation's first steps, and DFT finished it. No distortion of lower symmetry was looked for, except any that an order of spins or orbitals brings, so the crystal may be unstable against one.", "The hull is built from a list of measured and predicted phases of these elements, in the same method. Most of those were relaxed by a learned potential and then loosely by DFT, which in a few left the potential's cell as it was.", "In our tests the cohesive energies of 22 transition metals missed by 0.4 eV per atom on average, and a compound carries its elements' errors in proportion.", "The states at the Fermi level are averaged over about 0.1 eV.", "A label such as Ag1 counts that element's sites, in the structure's order.", "The formation energy is relative to fcc Sr (ferromagnetic in r²SCAN, unlike the real metal; the moments lower that metal by about 8 meV per Sr atom), fcc Ag and diamond Si.", "Our list of phases has no other structure of this formula, so none was compared."], "values": {"formation_energy_eV_per_atom": -0.194, "energy_above_hull_meV_per_atom": 34, "cohesive_energy_eV_per_atom": 3.42, "band_gap_eV": 0.0, "states_at_fermi_level_per_eV_per_atom": 0.34, "unenhanced_sommerfeld_coefficient_mJ_per_K2_per_mol_of_atoms": 0.8, "density_g_per_cm3": 7.04, "volume_Å3_per_atom": 19.39, "magnetic_order": "none", "dimensions_of_bonding": 3, "is_polar": false, "nearest_neighbours_Å": {"Si–Si": 2.37, "Ag–Si": 2.58, "Sr–Si": 3.34}, "neighbours": {"Sr": "8 Si at 3.34 Å and 8 Ag (4 at 3.35 and 4 at 3.36 Å)", "Ag1": "2 Si at 2.58 Å (118° apart), 8 Ag (4 at 2.93 and 4 at 3.12 Å) and 2 Sr at 3.35 Å", "Ag2": "2 Si at 2.58 Å (117° apart), 8 Ag (2 at 2.91, 2 at 2.93 and 4 at 3.12 Å) and 2 Sr at 3.36 Å [1 more Si at 3.25 Å]", "Si": "1 Si at 2.37 Å, 4 Ag at 2.58 Å and 4 Sr at 3.34 Å [1 more Ag at 3.25 Å]"}, "lowest_mixture_of_other_formulas": [{"formula": "Ag", "share_of_atoms": 0.5}, {"formula": "Sr2AgSi3", "space_group": "Fmmm", "share_of_atoms": 0.429, "formation_energy_eV_per_atom": -0.532, "structure_is_by_analogy": true}, {"formula": "Si", "share_of_atoms": 0.071}], "energy_above_that_mixture_meV_per_atom": 34}, "structure": {"cell": {"a": 4.404, "b": 13.941, "c": 4.422}, "sites": [["Sr", "2a", 0, 0, 0], ["Ag", "4i", 0, 0.3192, 0], ["Ag", "4j", 0, 0.1818, 0.5], ["Si", "4j", 0, 0.415, 0.5]], "relaxed_in": "r²SCAN", "before_relaxation": {"source": "a calculated one from the Alexandria database", "space_group": "Cmmm", "cell": {"a": 4.428, "b": 14.14, "c": 4.43}, "sites": [["Sr", "2a", 0, 0, 0], ["Ag", "4i", 0, 0.32, 0], ["Ag", "4j", 0, 0.1812, 0.5], ["Si", "4j", 0, 0.4163, 0.5]]}}, "notes_on_the_results": {"notes": ["The relaxed crystal is itself among the listed phases, one from Alexandria.", "No lower state came from starting with parallel or opposed spins."]}, "run_times": {"relaxation_and_ground_state": ["The learned potential PET-MAD, first guess at the structure, which DFT may not use (7 atoms): 13 s on 4 vCPUs (AMD EPYC).", "r²SCAN single point, 10 runs: from 6 s (7 atoms, 240 k-points, light settings) to 23 s (14 atoms, 120 k-points, spin-polarised, light settings) on 4 vCPUs (AMD EPYC), summing to 2.0 min.", "r²SCAN single point, 3 runs (14 atoms, spin-polarised, light settings): from 8 s (120 k-points) to 12 s (144 k-points) on 16 vCPUs (AMD EPYC), summing to 32 s.", "r²SCAN relaxation (7 atoms, 270 k-points, 5 steps): 20 s on 4 vCPUs (AMD EPYC).", "r²SCAN relaxation (7 atoms, 672 k-points, 5 steps): 9 s on 16 vCPUs (AMD EPYC).", "r²SCAN single point with band energies (7 atoms, 336 k-points, bands at 286 k-points): 7 s on 16 vCPUs (AMD EPYC).", "Together these used 23 vCPU-minutes."]}}